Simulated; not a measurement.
{"formula": "Ta2O5", "space_group": "Pbam", "property": "dielectric response", "method": {"name": "r²SCAN perturbation theory, at 0 K", "program": "dft", "known_error": "In our tests against measurements, in r²SCAN, electronic permittivities under 5, in transition metals' compounds, were typically 10% off (4 crystals), and static ones under 20 were 4% off (85, mostly measured at room temperature)."}, "notes": ["The indices and the reflectance, at normal incidence, hold well below the gap and above the vibrations, and the polarisability is by Clausius and Mossotti's relation. A single permittivity is a mean over directions, and the single index and the reflectance follow from the mean electronic permittivity. The principal indices are listed lowest first, and the birefringence is their spread.", "Tensors have x along a and y in the plane of a and b, and a Born tensor is that of the atom at its site's listed position, with a row for each direction of the field. An element's sites are numbered in the structure's order.", "The listed frequencies are harmonic, at Γ and transverse, with each degenerate set given once. Stability away from Γ wasn't calculated.", "The values leave out spin–orbit coupling.", "The remaining notes are on the crystal's structure and ground state.", "In a wide-gap oxide of Ti, V, Nb, Ta, Mo or W, the gap in r²SCAN is typically 0 to 15% below the measured edge of absorption, by our tests."], "caution": "The crystal's structure or ground state is in some doubt; see the notes after the results.", "structure": {"cell": {"a": 5.603, "b": 12.125, "c": 3.563}, "sites": [["Ta", "4g", 0.1471, 0.1424, 0], ["O", "2a", 0, 0, 0], ["O", "4g", -0.1177, 0.2281, 0], ["O", "4h", 0.2364, 0.618, 0.5]], "relaxed_in": "r²SCAN", "starting_structure": "a calculated one from the Materials Project"}, "values": {"static_permittivity": 12.7, "electronic_permittivity": 3.65, "ionic_permittivity": 9.01, "refractive_index": 1.91, "principal_refractive_indices": [1.779, 1.962, 1.983], "birefringence": 0.205, "reflectance_below_the_gap": 0.098, "electronic_polarisability_Å3_per_formula_unit": 13.5, "static_permittivity_tensor": [[7.02, 0, 0], [0, 18.8, 0], [0, 0, 12.2]], "electronic_permittivity_tensor": [[3.16, 0, 0], [0, 3.85, 0], [0, 0, 3.93]], "born_charges_e": [{"site": "Ta", "mean": 6.3, "tensor": [[4.96, 1.11, 0], [1.37, 7.01, 0], [0, 0, 6.92]]}, {"site": "O1", "mean": -2.77, "tensor": [[-1.15, -1.2, 0], [-2.32, -5.9, 0], [0, 0, -1.26]]}, {"site": "O2", "mean": -2.35, "tensor": [[-3.26, 2.18, 0], [2.18, -2.85, 0], [0, 0, -0.96]]}, {"site": "O3", "mean": -2.55, "tensor": [[-1.13, 0.21, 0], [0.3, -1.2, 0], [0, 0, -5.33]]}], "infrared_active_frequencies_cm-1": [58, 154, 179, 184, 243, 267, 281, 288, 342, 391, 445, 449, 624, 680, 780, 956, 1021], "permittivity_that_each_adds": [0.0, 0.89, 0.44, 0.02, 3.08, 1.52, 0.0, 0.06, 0.24, 0.0, 0.09, 0.01, 1.21, 0.98, 0.44, 0.01, 0.0], "other_optical_frequencies_cm-1": [41, 53, 75, 89, 145, 169, 200, 203, 208, 252, 276, 298, 333, 352, 386, 458, 468, 623, 626, 627, 789, 1014], "highest_polar_longitudinal_frequency_cm-1": 1025}, "measured": ["Measured on Ta2O5 (phase not stated): electronic permittivity 4.84 (refractive index squared).", "Measured on Ta2O5 (phase not stated): electronic permittivity 4.8.", "Measured on Ta2O5 (phase not stated): refractive index 2.24 (single crystal, at 514.5 nm).", "Measured on Ta2O5 (phase not stated): refractive index 2.28 (at 400 nm).", "Measured on Ta2O5 (phase not stated): refractive index 2.27 (at 488 nm).", "Measured on Ta2O5 (phase not stated): static permittivity 27 (293 K).", "Measured on Ta2O5 (phase not stated): static permittivity 26 (approximate).", "Measured on Ta2O5 (β): static permittivity 24 (292 K, at 1 kHz)."], "ground_state": {"method": "r²SCAN", "program": "dft", "energy_above_hull_meV_per_atom": 114, "magnetic_order": "none"}, "notes_on_the_results": {"notes": ["Of the 9.01 that the ions add to the mean permittivity, 3.08 comes from the vibration at 243 cm⁻¹ (kinetic energy 87% O and 13% Ta), 1.52 from that at 267 cm⁻¹ (87% O and 13% Ta) and 1.21 from that at 624 cm⁻¹ (95% O). The lowest vibration that adds 0.1 or more is at 154 cm⁻¹ (64% Ta and 36% O), and adds 0.89. The polar vibrations' mean frequency, weighted by what each adds and taken over inverse squares, is 259 cm⁻¹.", "The lowest optical vibration's kinetic energy is 72% Ta and 28% O, and the highest one's 98% O.", "The structure's symmetry forbids piezoelectricity.", "The remaining notes are on the crystal's structure and ground state.", "The crystal's relaxation moved far from the starting structure.", "The crystal lies 114 meV per atom above another structure of this formula, one built by analogy with a form of Nb₂O₅, in space group C2/c.", "Another structure of this formula, one from the Materials Project in space group C2/m, lies 101 meV per atom below the crystal."]}, "run_times": {"this_property": ["r²SCAN DFPT Γ-point phonons, permittivity and Born charges with their ground state (14 atoms, 48 k-points, further k-points of its own for the field's response): 24 s on 16 vCPUs (AMD EPYC)."]}}